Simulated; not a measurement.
{"title": "Further dissociation, on bare β-Si₃N₄(0001): first HfCl₄ dissociates at its bond to Cl; and in this step the fragment gives Cl to the face", "sort": "further dissociation", "process": "Steps of this sort occur in chemical vapour and atomic layer deposition. These molecules and this surface are one of many combinations that were calculated for comparison, and need not be a working process.", "equation": "HfCl₃* → HfCl₂* + Cl*", "notation": "A star marks what is bound to the surface.", "surface": "bare β-Si₃N₄(0001), carrying the product of HfCl₄ → HfCl₃* + Cl*. Its Hf atom is bonded to three N of the face's own", "molecules": ["HfCl₄, hafnium tetrachloride"], "series": [{"series": "on several surfaces: first HfCl₄ dissociates at its bond to Cl; and in this step the fragment gives Cl to the face", "what_changes": "the surface", "here": "bare β-Si₃N₄(0001)"}, {"series": "on bare β-Si₃N₄(0001): first MCl₄ dissociates at its bond to Cl; and in this step the fragment gives Cl to the face", "what_changes": "the central atom M", "here": "Hf"}, {"series": "on bare β-Si₃N₄(0001): first HfL₄ dissociates at its bond to L; and in this step the fragment gives L to the face", "what_changes": "the ligand L", "here": "Cl"}, {"series": "on bare β-Si₃N₄(0001): HfCl₄ loses one Cl after another, the first as it arrives from the gas", "what_changes": "the number of ligands already lost", "here": 1}], "method": {"slab": "The slab was cut from the bulk crystal, with five atomic planes. Its lowest layers are held at the bulk's places, and their cut bonds are capped with H. Its top was annealed with the learned potential PET-MAD-S 1.6, and r²SCAN+rVV10 then chose among several forms. The cell has r²SCAN+rVV10's own lattice constants. This is the cleaved face, whose threefold Si and twofold N atoms have states in the gap. The crystal's own narrow channels run straight through the slab, to its held back. For this record DFT relaxed all but the 60 held atoms of the slab's 128 (HfSi₄₅N₆₀H₁₈Cl₄), in a periodic cell of 13.16 by 13.16 Å at 120° (1.50 nm²) that is 22.5 Å high.", "dft": "Plane-wave PAW DFT in our DFT code, with a cutoff of 510 eV (around which the plane waves fade out), the Γ point alone, Gaussian smearing of 0.01 eV and a dipole correction. Structures were converged on r²SCAN+rVV10's own forces, to 0.03 eV/Å unless a doubt says otherwise, by our optimiser, in which a learned potential only chooses the next point. Each energy is then a single point with a search for lower electronic states, magnetic ones included. The values in HSE06-D3(BJ), rev-vdW-DF2, RPBE and ωB97M-V are such single points on r²SCAN+rVV10's structures, and not those methods' own minima or saddles. RPBE has no dispersion term, so can put a state that dispersion binds, as it does a large adsorbed molecule, far too high.", "search": "Paths were searched with the potential PET-MAD (PET-MAD-S 1.6, learned from r²SCAN without spin), with D3(BJ) added. From 24 choices of reacting atoms it relaxed 289 poses with the bonds half made, tried to climb from 37 of them to saddles, and drove the bonds from 20 other starts, and found 25 paths, repeats included. The choices were of these sorts: towards a Si atom bonded to one Cl and three N, with the Hf brought to an N atom bonded to three Si; towards a Si atom bonded to one Cl and three N; towards a Si atom bonded to three N, with the Hf brought to an N atom bonded to three Si; towards a Si atom bonded to three N. A second learned potential made 163 further searches for saddles. The path that is given began as the second potential's proposal. 7 of the lowest paths were then tried in DFT. The record gives one that runs downhill from the gas if there is one, and otherwise the lowest, preferring those without side reactions. Each saddle has a negative curvature in DFT, and was followed down on both sides. A lower path, or another reaction altogether, may exist.", "warnings": "The optimiser's points go through the program's interface for dynamics, which can warn of a trajectory's energy whenever the search jumps to an unrelated structure. A real change of electronic state at a given structure shows against its single point, and is then listed as a doubt."}, "known_errors": ["This sort of step hasn't been checked against measurements. Where 17 of our saddles' energies from the gas were set against experiments, mostly for small molecules on silicon and metals, r²SCAN+rVV10 was off by 0.38 eV on average (70% of their mean size), and too low in 16. On the same structures the error was 0.30 eV (55%) in rev-vdW-DF2, 0.28 eV (51%) in RPBE.", "In 97 random steps of this kind, searched with one potential, a second search with twice the tries found a path more than 0.1 eV lower, or one with no barrier, in 16, where barriers averaged 0.9 eV. Three slower ones hadn't ended, and neither search can find a mechanism that wasn't among its routes.", "On our structures, mostly of non-metals, VASP's single points repeated 133 of r²SCAN+rVV10's barriers to 0.008 eV on average (1% of their mean size), and 159 reaction energies to 0.012 eV (1%). A finer k-mesh moved such values by under 0.01 eV on average (under 1%), and by 0.17 eV at most.", "Energies are electronic ones, extrapolated to no smearing, with no zero-point, thermal or entropy terms and no spin–orbit coupling. They hold for this slab and coverage, and the slab's size wasn't varied for this case."], "reacting_bonds": {"site_and_mechanism": "towards a Si atom bonded to one Cl and three N, with the Hf brought to an N atom bonded to three Si (as the search began, since a pair that it drew together doesn't meet on the path)", "bonds_to_break": ["Hf124–Cl128"], "pairs_that_the_search_drew_together": ["Hf124–N95"], "bonds_free_to_break_or_stay": ["N95–Si89"]}, "outcome": "One saddle was found on the path.", "values": [{"quantity": "barrier", "definition": "The energy of the saddle less that of the surface before the step.", "eV": null, "withheld_because": ["On this path Hf leaves all three of its Cl atoms and sinks into a channel of the crystal, so it isn't the equation's."]}, {"quantity": "reverse barrier", "definition": "The energy of the saddle less that of the path's end.", "eV": null, "withheld_because": ["On this path Hf leaves all three of its Cl atoms and sinks into a channel of the crystal, so it isn't the equation's."]}, {"quantity": "reaction energy", "definition": "The energy of the path's end less that of the surface before the step. It's negative where the step releases energy. The product is the minimum in which this path ends, and may not be the lowest.", "eV": null, "withheld_because": ["On this path Hf leaves all three of its Cl atoms and sinks into a channel of the crystal, so it isn't the equation's."]}], "notes": ["A separate search over sites and conformers found no product of this equation alone that lies more than 0.05 eV below this path's.", "No rate is given, since the barrier or the vibrations that were calculated don't support one."], "states": {"about": "All of these are r²SCAN+rVV10's, unless a key names another method. An atom's number is its place in the cell, and a bonded neighbour is any atom within about 1.3 times the sum of the covalent radii, which at a saddle can be a mere contact. Energies count from the surface before the step, with any arriving gas far away. An imaginary wavenumber is from DFT's curvature along a direction that the optimiser's model gave, so its size is a lower limit. A slab's gap and edges are those of the whole thin slab at its k-points, surface states and underside included, so they aren't the material's own. The dipole is the whole cell's, and is positive where its positive end is on top.", "in_order": [{"state": "the surface before the step", "is": "a minimum", "energy_eV": 0.0, "lengths_Å": {"Hf124–Cl128": 2.63, "Hf124–N95": 4.48, "N95–Si89": 1.7}, "bonded_neighbours_Å": {"Si89": "N95 1.70, N101 1.71, N83 1.73, Cl128 2.19, Hf124 2.89", "N95": "Si92 1.69, Si89 1.70, Si86 1.79", "Hf124": "N101 2.07, N99 2.10, N103 2.12, Cl128 2.63, Cl125 2.66, Cl127 2.67, Si85 2.88, Si93 2.89, Si89 2.89", "Cl128": "Si89 2.19, Hf124 2.63"}, "bader_charges_e": {"Si89": 3.13, "N95": -2.38, "Hf124": 2.45, "Cl128": -0.74}, "gap_eV": {"r²SCAN+rVV10": 2.25, "HSE06-D3(BJ)": 3.16}, "band_edges_from_the_vacuum_eV": {"r²SCAN+rVV10": {"highest_filled": -5.73, "lowest_empty": -3.48}, "HSE06-D3(BJ)": {"highest_filled": -6.28, "lowest_empty": -3.12}}, "dipole_e_Å": -0.84}, {"state": "the path's start", "is": "a minimum", "energy_eV": 0.0, "lengths_Å": {"Hf124–Cl128": 2.63, "Hf124–N95": 4.48, "N95–Si89": 1.7}}, {"state": "the saddle", "is": "a saddle", "energy_eV": 0.69, "lengths_Å": {"Hf124–Cl128": 3.54, "Hf124–N95": 4.52, "N95–Si89": 1.71}, "imaginary_wavenumber_per_cm": 58, "bonded_neighbours_Å": {"Si89": "N101 1.70, N95 1.71, N83 1.83, Cl128 2.04, Hf124 2.87", "N95": "Si92 1.68, Si89 1.71, Si86 1.78", "Hf124": "N101 2.10, N99 2.13, N103 2.14, N83 2.49, N78 2.50, N79 2.53, Si65 2.83, Si72 2.84, Si85 2.85, Si93 2.86, Si67 2.87, Si89 2.87", "Cl128": "Si89 2.04"}, "bader_charges_e": {"Si89": 3.15, "N95": -2.39, "Hf124": 2.42, "Cl128": -0.77}, "gap_eV": {"r²SCAN+rVV10": 2.2, "HSE06-D3(BJ)": 3.16}, "dipole_e_Å": -1.54, "other_bonds_since_the_reactants": "N78–Hf124, N79–Hf124 and N83–Hf124 formed, and Hf124–Cl125 and Hf124–Cl127 parted"}, {"state": "the path's end", "is": "a minimum", "energy_eV": 0.54, "lengths_Å": {"Hf124–Cl128": 3.98, "Hf124–N95": 4.58, "N95–Si89": 1.73}, "bonded_neighbours_Å": {"Si89": "N101 1.69, N95 1.73, N83 1.84, Cl128 2.03", "N95": "Si92 1.68, Si89 1.73, Si86 1.77", "Hf124": "9 N at 2.18 to 2.81, Si65 2.75, Si72 2.77, Si67 2.79", "Cl128": "Si89 2.03"}, "bader_charges_e": {"Si89": 3.15, "N95": -2.38, "Hf124": 2.4, "Cl128": -0.77}, "gap_eV": {"r²SCAN+rVV10": 2.73, "HSE06-D3(BJ)": 3.63}, "dipole_e_Å": -1.77, "other_bonds_since_the_reactants": "N57–Hf124, N59–Hf124, N61–Hf124, N78–Hf124, N79–Hf124 and N83–Hf124 formed, and Hf124–Cl125 and Hf124–Cl127 parted"}]}, "structures": {"about": "Positions in Å of the reacting groups and the atoms that hold them, with the vacuum along +z. The slab is periodic in its plane, so two bonded atoms may be printed a cell apart. The minima and saddles are r²SCAN+rVV10's.", "the path's start": "N83 4.23 12.49 11.53; Si86 1.34 9.75 13.07; Si89 3.78 11.60 12.94; Si92 1.31 12.81 12.76; N95 2.10 11.37 13.14; N101 4.96 10.36 12.88; Hf124 6.55 11.38 13.75; Cl128 4.39 12.38 14.89", "the saddle": "N83 4.42 12.43 11.58; Si86 1.38 9.76 13.07; Si89 3.81 11.60 13.09; Si92 1.33 12.82 12.76; N95 2.11 11.38 13.12; N101 4.86 10.28 12.85; Hf124 6.55 11.38 12.29; Cl128 4.36 12.45 14.85", "the path's end": "N83 4.40 12.45 11.55; Si86 1.42 9.77 13.07; Si89 3.90 11.61 13.11; Si92 1.37 12.80 12.76; N95 2.18 11.38 13.10; N101 4.97 10.32 12.81; Hf124 6.56 11.38 11.75; Cl128 4.35 12.50 14.87"}, "run_times": ["search for the lowest product with the learned potential PET-MAD and D3(BJ), 3 runs (128 atoms): 624 to 1,344 s each on 16 vCPUs (AMD EPYC).", "first guesses at the step's saddles with the learned potential PET-MAD and D3(BJ), 2 runs (128 atoms): 344 to 611 s each on 16 vCPUs (AMD EPYC, Intel Xeon).", "relaxations with a learned potential, and not DFT, 2 runs (128 atoms): 13 to 31 s each on one shared H100.", "checks of the proposed structures with the learned potential PET-MAD and D3(BJ), 3 runs (128 atoms): 17 to 211 s each on 8 vCPUs (AMD EPYC).", "r²SCAN+rVV10 relaxation in our DFT code, with the learned potential PET-MAD choosing the steps, 8 runs (123 to 128 atoms): 34 to 127 s each on 16 vCPUs (AMD EPYC, AMD EPYC 9755, Intel Xeon).", "r²SCAN+rVV10 single point in our DFT code, with a search for lower electronic states, 11 runs (123 to 128 atoms): 39 to 200 s each on 16 vCPUs (AMD EPYC, Intel Xeon).", "r²SCAN+rVV10 relaxation of a molecule in our DFT code, with the learned potential PET-MAD choosing the steps (5 atoms): 16 s on 8 vCPUs (AMD EPYC).", "r²SCAN+rVV10 single point of a molecule in our DFT code, with a search for lower electronic states (5 atoms): 28 s on 8 vCPUs (AMD EPYC).", "search for the step's paths with the learned potential PET-MAD and D3(BJ) (128 atoms): 6,583 s on 16 vCPUs (AMD EPYC).", "searches for saddles and their ends with a learned potential, and not DFT, 3 runs (128 atoms): 18 to 122 s each on one shared H100.", "turning groups about their bonds, with no energies: 2 s on 4 vCPUs (Intel Xeon).", "r²SCAN+rVV10 search for saddles and their ends in our DFT code, with the learned potential PET-MAD choosing the steps (128 atoms): 775 s on 16 vCPUs (AMD EPYC).", "rev-vdW-DF2 single point in our DFT code, with a search for lower electronic states (128 atoms): 63 s on 16 vCPUs (Intel Xeon).", "RPBE single point in our DFT code, with a search for lower electronic states (128 atoms): 59 s on 16 vCPUs (Intel Xeon).", "HSE06-D3(BJ) single point in our DFT code, with a search for lower electronic states (128 atoms): 163 s on 16 vCPUs (AMD EPYC).", "ωB97M-V single point in our DFT code, with a search for lower electronic states (128 atoms): 1,001 s on 16 vCPUs (Intel Xeon).", "rev-vdW-DF2 single points on 2 structures in our DFT code, with a search for lower electronic states (128 atoms): 67 s on 16 vCPUs (AMD EPYC).", "RPBE single points on 2 structures in our DFT code, with a search for lower electronic states (128 atoms): 63 s on 16 vCPUs (AMD EPYC).", "HSE06-D3(BJ) single points on 2 structures in our DFT code, with a search for lower electronic states (128 atoms): 1,207 s on 16 vCPUs (Intel Xeon).", "ωB97M-V single points on 2 structures in our DFT code, with a search for lower electronic states (128 atoms): 1,719 s on 16 vCPUs (Intel Xeon).", "r²SCAN+rVV10 force constants by finite differences in our DFT code, 3 runs (128 atoms): 317 to 896 s each on 16 vCPUs (AMD EPYC, Intel Xeon)."]}